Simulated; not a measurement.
{"series": "Permittivity and gap: anatase MO₂, stress-free", "what_changes": "M", "about": "These values are gathered from the members' own records, and the series may have further members that aren't given here. A pair of members is compared in the methods that have both. The methods disagree on it if two put it in opposite orders, each by more than any stated margin, and it's otherwise too close to tell if one is within that margin. Signs are counted likewise. A percentage is null where the mean size is within the margin. Agreement between methods doesn't show that they're right.", "quantities": [{"quantity": "1000 over the mean static permittivity", "methods_and_checks": ["DFT in VASP at 0 K, in small ordered cells, from structures that the learned potential PET-MAD proposed. Each functional has its own relaxations. A ferroelectric cell's permittivity is that of one frozen domain. So a dopant or strain that makes it more polar can lower it here, and yet raise it at room temperature, by bringing the Curie point nearer. No such permittivity has a check against measurements. Of the checks against measurements that bear on such cells, r²SCAN+rVV10 passed 1 and missed 2, as the members' records say."], "members": [{"member": "Ge", "r²SCAN+rVV10": 92.4, "PBEsol": 83.8, "LDA": 91.4}, {"member": "Sn", "r²SCAN+rVV10": 109.0, "PBEsol": 102.4, "LDA": 107.2}, {"member": "Ti", "r²SCAN+rVV10": 21.0, "PBEsol": 19.3, "LDA": 22.4}], "agreement": {"margin": 0.8, "all methods": {"on_each_member's_sign": {"agree": 3, "disagree": 0}, "on_each_pair's_order": {"agree": 3, "disagree": 0}}, "PBEsol against r²SCAN+rVV10": {"on_each_member's_sign": {"agree": 3, "disagree": 0}, "on_each_pair's_order": {"agree": 3, "disagree": 0}, "mean_difference": -5.63, "mean_absolute_difference_as_percent_of_the_mean_size": 7.6, "mean_absolute_difference_in_changes_between_members_as_percent_of_their_mean_size": 7.8}, "LDA against r²SCAN+rVV10": {"on_each_member's_sign": {"agree": 3, "disagree": 0}, "on_each_pair's_order": {"agree": 3, "disagree": 0}, "mean_difference": -0.467, "mean_absolute_difference_as_percent_of_the_mean_size": 1.9, "mean_absolute_difference_in_changes_between_members_as_percent_of_their_mean_size": 3.6}}}, {"quantity": "the permittivity between fields of ±1 MV/cm along the most polarisable axis", "methods_and_checks": ["DFT in VASP at 0 K, in small ordered cells, from structures that the learned potential PET-MAD proposed. Each functional has its own relaxations. Of the checks against measurements that bear on such cells, r²SCAN+rVV10 passed none and missed 1, as the members' records say."], "members": [{"member": "Ge", "r²SCAN+rVV10": 12.2, "PBEsol": 13.7, "LDA": 12.3}, {"member": "Sn", "r²SCAN+rVV10": 9.57, "PBEsol": 10.4, "LDA": 9.78}, {"member": "Ti", "r²SCAN+rVV10": 57.3, "PBEsol": 62.6, "LDA": 53.1}], "agreement": {"margin": 1.6, "all methods": {"on_each_member's_sign": {"agree": 3, "disagree": 0}, "on_each_pair's_order": {"agree": 3, "disagree": 0}}, "PBEsol against r²SCAN+rVV10": {"on_each_member's_sign": {"agree": 3, "disagree": 0}, "on_each_pair's_order": {"agree": 3, "disagree": 0}, "mean_difference": 2.54, "mean_absolute_difference_as_percent_of_the_mean_size": 9.6, "mean_absolute_difference_in_changes_between_members_as_percent_of_their_mean_size": 9.4}, "LDA against r²SCAN+rVV10": {"on_each_member's_sign": {"agree": 3, "disagree": 0}, "on_each_pair's_order": {"agree": 3, "disagree": 0}, "mean_difference": -1.3, "mean_absolute_difference_as_percent_of_the_mean_size": 5.7, "mean_absolute_difference_in_changes_between_members_as_percent_of_their_mean_size": 9.2}}}, {"quantity": "the gap, in eV", "methods_and_checks": ["DFT in VASP at 0 K, in small ordered cells, from structures that the learned potential PET-MAD proposed. Each functional has its own relaxations, but for the hybrids and any G₀W₀, which are on the r²SCAN+rVV10 structures. Of the checks against measurements that bear on such cells, HSE06 passed 1 and missed none, as the members' records say."], "members": [{"member": "Ge", "r²SCAN+rVV10": 3.24, "PBEsol": 2.4, "LDA": 2.71, "HSE06": 4.53, "dielectric-dependent hybrid": 5.3, "G₀W₀": 5.11}, {"member": "Sn", "r²SCAN+rVV10": 2.32, "PBEsol": 1.54, "LDA": 1.76, "HSE06": 3.45, "dielectric-dependent hybrid": 4.09, "G₀W₀": 3.66}, {"member": "Ti", "r²SCAN+rVV10": 2.55, "PBEsol": 2.14, "LDA": 2.11, "HSE06": 3.69, "dielectric-dependent hybrid": 3.5, "G₀W₀": 3.91}], "agreement": {"margin": 0.02, "all methods": {"on_each_member's_sign": {"agree": 3, "disagree": 0}, "on_each_pair's_order": {"agree": 2, "disagree": 1}}, "PBEsol against r²SCAN+rVV10": {"on_each_member's_sign": {"agree": 3, "disagree": 0}, "on_each_pair's_order": {"agree": 3, "disagree": 0}, "mean_difference": -0.677, "mean_absolute_difference_as_percent_of_the_mean_size": 25.0, "mean_absolute_difference_in_changes_between_members_as_percent_of_their_mean_size": 46.7}, "LDA against r²SCAN+rVV10": {"on_each_member's_sign": {"agree": 3, "disagree": 0}, "on_each_pair's_order": {"agree": 3, "disagree": 0}, "mean_difference": -0.51, "mean_absolute_difference_as_percent_of_the_mean_size": 18.9, "mean_absolute_difference_in_changes_between_members_as_percent_of_their_mean_size": 13.0}, "HSE06 against r²SCAN+rVV10": {"on_each_member's_sign": {"agree": 3, "disagree": 0}, "on_each_pair's_order": {"agree": 3, "disagree": 0}, "mean_difference": 1.19, "mean_absolute_difference_as_percent_of_the_mean_size": 43.9, "mean_absolute_difference_in_changes_between_members_as_percent_of_their_mean_size": 17.4}, "dielectric-dependent hybrid against r²SCAN+rVV10": {"on_each_member's_sign": {"agree": 3, "disagree": 0}, "on_each_pair's_order": {"agree": 2, "disagree": 1}, "mean_difference": 1.59, "mean_absolute_difference_as_percent_of_the_mean_size": 58.9, "mean_absolute_difference_in_changes_between_members_as_percent_of_their_mean_size": 120.7}, "G₀W₀ against r²SCAN+rVV10": {"on_each_member's_sign": {"agree": 3, "disagree": 0}, "on_each_pair's_order": {"agree": 3, "disagree": 0}, "mean_difference": 1.52, "mean_absolute_difference_as_percent_of_the_mean_size": 56.4, "mean_absolute_difference_in_changes_between_members_as_percent_of_their_mean_size": 57.6}}}]}